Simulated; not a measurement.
{"formula": "TiSn3O8", "space_group": "Immm", "property": "point defect", "of": {"defect": "interstitial H"}, "method": {"name": "HSE06 supercell at one k-point, with the atoms relaxed from where r²SCAN left them after a search in PBEsol, and corrected for its size, with r²SCAN's changes of energy in a larger supercell of 252 atoms", "program": "VASP 6.6.1, with our DFT code for the band gap and the permittivities, and pydefect 0.10.1 for the correction", "known_error": "This sort of defect wasn't checked systematically, but donors' levels deeper than 0.1 eV were 0.3 eV from measured ones on average, and anion vacancies' 0.5 eV; those tests had no larger supercell and no relaxation in the hybrid."}, "notes": ["Charges from +1 to −1 were calculated, in a supercell of 96 atoms whose images lie 11.3 Å apart. There, at one mean-value k-point, away from Γ, VASP relaxed 16 defect structures with PBEsol, and then, with r²SCAN, the best at each charge that the defect held. A relaxation stops, often at its first step in the second functional, once it is predicted to gain under 4 meV more in the first or 8 meV in the second, and that gain is counted. One that runs out of steps may have up to 50 meV left. The size correction (after Kumagai and Oba) uses a static permittivity of 19 to 23 by axis.", "Only its likeliest places were calculated, so a lower one may have been missed. Only the nearest neighbours are listed, so longer bonds may be left out.", "In such a compound of Ti, HSE06's gap may be too wide as well as too narrow, and the levels' depths err with it.", "The remaining notes are on the crystal's structure and ground state.", "The gap in r²SCAN is typically 20 to 30% too narrow, by our tests."], "values": {"host_band_gap_eV": 3.78, "stable_charges": [1, 0], "further_charges_may_be_stable": true, "transition_levels": [{"charges": "+1/0", "above_valence_band_eV": 3.18, "below_conduction_band_eV": 0.6}], "capture_of_a_carrier": {"charge_before": 0, "captures": "hole", "zero_phonon_line_eV": 3.18, "relaxation_energy_eV": 0.96, "mean_phonon_energy_meV": 78, "huang_rhys_factor": 12.3, "classical_barrier_to_nonradiative_capture_eV": 1.3, "emission_peak_if_radiative_eV": 2.23, "emission_width_at_300_K_eV": 0.68}}, "structure": {"cell": {"a": 6.291, "b": 6.669, "c": 6.681}, "sites": [["Ti", "2a", 0, 0, 0], ["Sn", "2b", 0, 0.5, 0.5], ["Sn", "4f", 0.2492, 0.5, 0], ["O", "4g", 0, 0.2997, 0], ["O", "4h", 0, 0.1964, 0.5], ["O", "8m", 0.2392, 0, 0.1906]], "relaxed_in": "r²SCAN", "starting_structure": "an ordered model of a disordered alloy, made by putting other elements into a structure from the Materials Project or the Crystallography Open Database and relaxing it with the learned potential PET-OMat"}, "ground_state": {"method": "r²SCAN", "program": "our DFT code", "energy_above_hull_meV_per_atom": 28, "magnetic_order": "none"}, "notes_on_the_results": {"notes": ["VASP then relaxed the perfect cell and three of the defect's structures in HSE06, on the same lattice. The perfect cell's atoms moved by up to 0.01 Å, which gained 0.01 eV, and the defect's structures were given the same moves beforehand. The valence-band top is the perfect cell's highest level, moved by r²SCAN's step from its k-point to the true top. The gap of 3.78 eV is HSE06's by our DFT code on r²SCAN's structure, plus the 0.02 eV by which relaxing widened it at the cell's k-point. These values leave out spin–orbit coupling, which hardly changes the ground state's gap.", "With r²SCAN, VASP also relaxed the states that are stable or nearly so in a larger supercell, of 252 atoms whose images lie 14.8 Å apart, and corrected them likewise. That changed their energies by −0.01 eV at +1 and −0.01 eV at 0. HSE06 wasn't run in that cell, and its energies at those charges are given the same changes.", "As the Fermi level rises through the gap, the defect's charge goes from +1 to 0. (+1/0) lies 3.18 eV above the valence-band top and 0.60 eV below the conduction-band bottom. No negative state was found to be stable in the gap (but no starting structure put a second electron into the first one's distortion).", "Counting from the valence-band top, the study from r²SCAN's energies, in HSE06's gap of 3.76 eV on r²SCAN's structure, has (+1/0) at 3.10 eV. That study's energy at a charge of 0 isn't plain r²SCAN's, whose self-interaction tends to spread a carrier. The trapped electron's energy is taken from its orbital, as calculated in the same structure without that carrier.", "At a charge of +1, it has 1 O at 0.98 Å. At a charge of 0, with one unpaired electron and 89% of the atoms' spin on one Ti, it has 1 O at 0.98 Å.", "The defect's own relaxation in HSE06 gained 0.01 eV at +1, 0.02 eV at 0 and 0.03 eV at −1. With self-interaction taken out, the study in r²SCAN traps an electron 0.66 eV from the conduction-band bottom, at a charge of 0. Methods can differ by half an eV or more on such a carrier, even on one structure.", "From H₂ gas at 1000 K and 1 bar, whatever else that would form, H⁺ costs −2.13 eV with the Fermi level at the valence-band top.", "At a charge of 0 the defect can capture a hole from the valence-band top, which frees 3.18 eV. The atoms then move, by 1.5 amu^½ Å in mass-weighted distance, and give 0.96 eV to phonons, so the emission peaks at 2.23 eV. Of that relaxation, 0.29 eV is the correction for the cell's size, mostly for the ions' polarisation beyond it. The motion and its forces are only those within the cell. By the forces that set off that motion, the phonons' mean energy is 78 meV, and so the Huang–Rhys factor is 12. That makes the band 0.64 eV wide at half its height in the cold, and 0.68 eV at 300 K. The two states' parabolas cross 1.3 eV up, which is the classical barrier to capture without light. Any error in HSE06's gap passes into these energies. Stiff modes rule the phonons' mean energy, so the Huang–Rhys factor is a lower bound. In our one test, HSE06 put the emission of C in GaN 0.6 eV too low."]}, "run_times": {"this_property": ["Our DFT code, r²SCAN single point (12 atoms, 4×4×4 k-mesh): 6 s on 4 vCPUs (Intel Xeon Platinum 8375C).", "Our DFT code, HSE06 single point with band energies (12 atoms, 4×4×4 k-mesh, bands at 1 k-point): 25 s on 16 vCPUs (Intel Xeon).", "Our DFT code, r²SCAN single point with band energies (12 atoms, 5×5×5 k-mesh, bands at 4 k-points): 8 s on 4 vCPUs (Intel Xeon 6975P-C).", "Our DFT code, r²SCAN DFPT Γ-point phonons, permittivity and Born charges with their ground state (12 atoms, 108 k-points, further k-points of its own for the field's response): 29 s on 16 vCPUs (Intel Xeon).", "pydefect, finite-size charge corrections, 30 runs: 2 to 3 s each on 4 vCPUs (Intel Xeon), summing to 64 s.", "Its runs, timed or not, include those on the perfect crystal, and the semilocal search for the defect's structures."]}}